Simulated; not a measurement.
{"material": "amorphous SiO₂/largely crystalline HfO₂ with an oxide layer of 50% Sc and 50% Y", "family": "dipole layers between amorphous silica and largely crystalline hafnia", "design": {"dopant": "Y", "codopant": "Sc", "share": 50}, "added_cations_1e14_per_cm2": {"Sc": 3.63, "Y": 3.63}, "method": "Learned potentials made this structure. NEP89 quenched the two films, and PET-MAD relaxed them, and then, with every mass set to 25 u, melted the middle of the stack at 5000 K, held it at 3200 K for 4.5 ps, cooled it to 1400 K in 9 ps and then to 100 K, and relaxed it. r²SCAN at 500 eV (PAW, Γ point, dipole correction) then relaxed it for up to 12 steps, towards 0.12 eV/Å. Atoms tagged 0 stayed where the potentials put them, and those tagged 2 moved as one body. The undoped stacks' and crystalline oxides' values were calculated beforehand in the DFT code, with the same PAW files. A threshold shift is the vacuum step of a blank, which is the same stack with a layer of HfO₂, less this stack's.", "check_against_measurements": "This method missed its check: for six elements, differences between mean shifts were 0.32 V off, where 0.25 was allowed and predicting no change gives 0.44. That supports a large change's direction, and not its size. The other quantities are unchecked. Measured with Sc alone, in other stacks: −0.05 V for a whole film of its oxide, with fixed charge taken out (Adachi et al., ECS Transactions 11(4), 157, 2007). Measured with Y alone, in other stacks: −0.14 V for 0.1 nm of its oxide, and −0.22 V for 0.7 nm (Zheng et al., IEEE Transactions on Electron Devices, 2022).", "limits": "There is no silicon channel, gate metal or fixed charge, and the layer was put at the interface by hand. The potentials have no explicit long-range electrostatics. PET-MAD's energies favour large dipoles more than r²SCAN's do, so it probably exaggerates differences between layers. The slab's free faces can set its gap. The melt's height is fixed by an assumed volume for each oxide, which the added thickness mostly repeats.", "note": "This is one small glass. Its step scatters from glass to glass by 0.6 to 1.2 V, depending on the layer, so only the mean of many is a prediction. A state's shares are as the DFT code divides it among the atoms, and another division would give other shares.", "zero_of_the_shifts": "The blank only adds HfO₂ to HfO₂, which should shift nothing, yet its vacuum step lies 0.26 ± 0.05 V from that of the stack with no layer, for an unknown cause. So the zero of these shifts is unsure by about that much, and those from the blank were mostly more negative than the measured ones.", "threshold_shift_of_all_cells_V": {"mean": -0.287, "standard_error": 0.081, "cells": 128, "mean_from_the_stack_with_no_layer": -0.023}, "r2SCAN": {"vacuum_step_hafnia_less_silica_eV": -1.328, "slab_gap_eV": 3.942, "highest_filled_state_shares": {"O": 0.95, "Si": 0.03, "Hf": 0.0, "Sc": 0.02, "Y": 0.0}, "lowest_empty_state_shares": {"O": 0.24, "Si": 0.03, "Hf": 0.0, "Sc": 0.72, "Y": 0.0}, "threshold_shift_V": 0.352, "largest_force_left_eV_per_angstrom": 0.079, "dopants": {"Sc": {"effective_coordination_number": 4.19, "oxygen_bond_angstrom": 2.057, "share_of_its_oxygens_on_Si": 0.62, "share_of_its_oxygens_on_Hf": 0.38}, "Y": {"effective_coordination_number": 5.06, "oxygen_bond_angstrom": 2.235, "share_of_its_oxygens_on_Si": 0.61, "share_of_its_oxygens_on_Hf": 0.7}}, "Si_O_Si_bridges": 38, "oxygens_on_one_Si": 20, "O_O_bonds": 0}, "structure_from_the_learned_potentials": {"cell_angstrom": [10.5, 10.5, 29.0], "elements": "O O O O O O Si O Si Si Si O O O O O Si Si Si O O O O O O Si Si Si O O O Si O O O O Si O O O O Si O O O O Si Si O O Si Si O O Si O O O O O Si Si Si Si O O O Si O O O Si O O Hf O O Hf O Hf O O O Hf O Hf O O O O Hf O Hf Hf Hf Hf O O O O O O Hf O O O Hf O Hf O O O O Hf O O Hf Hf O O O Hf O O Hf O Hf O O O Hf Hf O O O Hf Hf O O O O Hf O O O O O O O O Sc Sc O Y O Y O Sc Y Y O O Sc O", "tags": "10111001101101000101001001100010000101111001000010001111001111100101010121112212222122111221211121121122211112112222121221122112211122122111222111111111111111111111", "positions_angstrom": [[8.078, 2.157, 10.265], [5.072, 6.774, 6.426], [9.53, 4.962, 9.548], [7.21, 2.372, 12.748], [3.936, 0.45, 15.219], [7.881, 7.636, 6.088], [1.552, 8.604, 6.431], [5.819, 9.133, 10.463], [4.687, 5.207, 9.499], [4.148, 9.952, 6.263], [8.536, 2.375, 11.862], [6.231, 4.866, 9.152], [2.979, 3.093, 6.333], [3.709, 3.33, 12.896], [3.766, 5.393, 8.155], [9.77, 1.144, 8.52], [4.413, 2.364, 6.564], [4.229, 7.126, 11.765], [8.202, 1.289, 8.924], [3.843, 4.197, 10.452], [1.189, 4.68, 7.914], [5.832, 3.13, 6.256], [1.451, 0.657, 13.801], [2.469, 7.542, 7.295], [9.342, 5.638, 5.367], [2.37, 0.825, 15.149], [4.52, 9.846, 11.188], [9.357, 4.074, 5.814], [6.7, 7.83, 8.28], [0.802, 9.751, 7.294], [0.932, 6.75, 9.776], [0.252, 5.694, 8.775], [4.373, 0.968, 5.716], [9.897, 6.681, 7.775], [2.63, 5.498, 5.832], [8.274, 7.786, 10.204], [3.447, 0.871, 8.717], [0.214, 4.476, 16.493], [0.491, 9.765, 9.829], [4.95, 0.093, 12.508], [1.417, 4.234, 11.614], [7.42, 2.819, 6.536], [1.883, 1.278, 8.534], [3.161, 8.281, 16.238], [0.444, 3.66, 5.726], [4.423, 2.023, 8.152], [1.805, 4.212, 6.458], [0.62, 0.262, 8.534], [5.159, 7.277, 13.048], [3.784, 10.035, 7.856], [9.432, 7.019, 6.235], [6.34, 7.835, 6.702], [3.501, 8.57, 11.453], [9.285, 3.817, 11.95], [7.132, 8.815, 9.608], [6.451, 4.778, 16.807], [8.34, 2.939, 5.128], [7.462, 1.465, 7.469], [2.341, 2.417, 15.723], [3.808, 0.461, 10.228], [3.033, 4.354, 11.871], [0.049, 4.761, 12.324], [3.591, 3.485, 16.102], [3.541, 6.37, 6.88], [8.438, 3.956, 7.212], [7.741, 10.238, 9.221], [2.795, 9.296, 5.558], [9.803, 4.505, 15.151], [5.598, 9.187, 6.138], [9.652, 1.235, 12.346], [0.24, 7.899, 5.691], [10.366, 0.204, 13.383], [7.764, 3.084, 21.854], [9.603, 0.28, 14.842], [2.618, 6.667, 19.748], [6.542, 4.702, 19.764], [7.764, 10.085, 21.855], [3.926, 1.33, 22.351], [1.242, 5.269, 19.512], [1.26, 6.579, 23.446], [7.808, 1.332, 23.811], [10.292, 6.581, 22.052], [10.291, 3.081, 22.054], [7.655, 2.949, 19.702], [2.555, 4.83, 23.822], [1.26, 3.079, 23.447], [3.809, 6.498, 18.131], [5.029, 2.718, 15.751], [0.648, 2.874, 18.553], [7.807, 4.832, 23.809], [6.515, 3.079, 23.441], [8.889, 8.321, 20.104], [9.178, 4.83, 22.339], [10.192, 4.715, 18.437], [7.242, 2.978, 16.477], [8.231, 10.012, 16.107], [0.114, 1.33, 23.867], [8.858, 6.256, 17.977], [8.952, 3.103, 15.354], [5.368, 1.329, 23.872], [3.726, 3.561, 17.76], [8.81, 1.34, 20.191], [1.261, 10.079, 23.447], [0.114, 4.831, 23.868], [2.514, 6.583, 21.865], [3.459, 4.915, 15.489], [7.854, 6.552, 19.698], [6.297, 2.152, 18.198], [5.209, 0.791, 16.899], [10.29, 10.08, 22.056], [3.534, 1.317, 20.191], [3.838, 4.912, 20.158], [5.038, 10.08, 22.059], [6.514, 6.579, 23.44], [2.555, 1.333, 23.823], [5.367, 8.329, 23.872], [1.185, 8.65, 16.794], [9.178, 1.33, 22.339], [6.864, 1.093, 15.63], [2.513, 3.084, 21.864], [7.765, 6.584, 21.854], [5.142, 5.038, 18.408], [0.722, 7.54, 15.263], [2.555, 8.332, 23.821], [3.927, 8.33, 22.349], [9.007, 4.757, 20.189], [4.783, 8.203, 17.467], [5.368, 4.83, 23.872], [7.807, 8.331, 23.809], [8.198, 8.232, 15.209], [2.735, 10.061, 19.712], [9.495, 10.122, 19.198], [0.113, 8.329, 23.869], [5.039, 3.08, 22.059], [5.57, 7.231, 15.943], [6.515, 10.079, 23.441], [9.178, 8.33, 22.339], [1.474, 0.135, 16.342], [8.882, 0.82, 17.575], [3.765, 8.36, 20.247], [5.039, 6.579, 22.057], [3.926, 4.829, 22.351], [2.513, 10.086, 21.865], [8.584, 3.402, 17.985], [3.15, 5.974, 12.355], [0.865, 0.094, 19.299], [10.193, 6.372, 12.299], [9.71, 9.05, 17.4], [10.278, 9.163, 12.809], [4.804, 6.589, 10.354], [10.446, 8.144, 10.769], [7.9, 5.884, 9.172], [6.341, 9.622, 17.119], [3.795, 6.826, 14.658], [3.973, 10.133, 18.051], [5.262, 1.902, 13.455], [8.772, 5.734, 15.007], [7.472, 6.64, 16.341], [2.457, 3.176, 19.64], [0.044, 1.997, 16.719], [6.298, 7.014, 18.514], [0.327, 4.456, 13.925], [9.74, 7.476, 14.026], [1.677, 8.136, 18.699]]}, "structure_after_r2SCAN": {"cell_angstrom": [10.5, 10.5, 29.0], "elements": "O O O O O O Si O Si Si Si O O O O O Si Si Si O O O O O O Si Si Si O O O Si O O O O Si O O O O Si O O O O Si Si O O Si Si O O Si O O O O O Si Si Si Si O O O Si O O O Si O O Hf O O Hf O Hf O O O Hf O Hf O O O O Hf O Hf Hf Hf Hf O O O O O O Hf O O O Hf O Hf O O O O Hf O O Hf Hf O O O Hf O O Hf O Hf O O O Hf Hf O O O Hf Hf O O O O Hf O O O O O O O O Sc Sc O Y O Y O Sc Y Y O O Sc O", "tags": "10111001101101000101001001100010000101111001000010001111001111100101010121112212222122111221211121121122211112112222121221122112211122122111222111111111111111111111", "positions_angstrom": [[7.95, 2.247, 10.162], [5.072, 6.774, 6.426], [9.521, 4.97, 9.534], [6.959, 2.472, 12.597], [3.605, 0.561, 15.049], [7.881, 7.636, 6.088], [1.552, 8.604, 6.431], [5.801, 9.118, 10.444], [4.66, 5.153, 9.492], [4.148, 9.952, 6.263], [8.312, 2.489, 11.762], [6.203, 4.789, 9.164], [2.979, 3.093, 6.333], [3.432, 3.314, 12.822], [3.766, 5.393, 8.155], [9.77, 1.144, 8.52], [4.413, 2.364, 6.564], [4.13, 7.095, 11.68], [8.202, 1.289, 8.924], [3.734, 4.178, 10.407], [1.189, 4.68, 7.914], [5.832, 3.13, 6.256], [1.166, 0.72, 13.621], [2.469, 7.542, 7.295], [9.342, 5.638, 5.367], [2.047, 0.944, 14.976], [4.488, 9.809, 11.157], [9.357, 4.074, 5.814], [6.7, 7.83, 8.28], [0.802, 9.751, 7.294], [0.936, 6.755, 9.758], [0.252, 5.694, 8.775], [4.373, 0.968, 5.716], [9.897, 6.681, 7.775], [2.63, 5.498, 5.832], [8.253, 7.782, 10.202], [3.447, 0.871, 8.717], [-0.152, 4.594, 16.303], [0.494, 9.781, 9.826], [4.887, -0.004, 12.52], [1.218, 4.278, 11.487], [7.42, 2.819, 6.536], [1.883, 1.278, 8.534], [2.796, 8.42, 16.063], [0.444, 3.66, 5.726], [4.423, 2.023, 8.152], [1.805, 4.212, 6.458], [0.62, 0.262, 8.534], [5.0, 7.258, 12.995], [3.784, 10.035, 7.856], [9.432, 7.019, 6.235], [6.34, 7.835, 6.702], [3.438, 8.546, 11.331], [9.023, 3.947, 11.854], [7.124, 8.813, 9.602], [6.094, 4.904, 16.575], [8.34, 2.939, 5.128], [7.462, 1.465, 7.469], [1.996, 2.538, 15.513], [3.819, 0.476, 10.229], [2.836, 4.363, 11.773], [-0.15, 4.829, 12.183], [3.244, 3.601, 15.872], [3.541, 6.37, 6.88], [8.438, 3.956, 7.212], [7.758, 10.236, 9.25], [2.795, 9.296, 5.558], [9.478, 4.605, 14.939], [5.598, 9.187, 6.138], [9.424, 1.351, 12.204], [0.24, 7.899, 5.691], [10.089, 0.287, 13.226], [7.354, 3.206, 21.619], [9.289, 0.379, 14.659], [2.245, 6.787, 19.508], [6.172, 4.819, 19.516], [7.353, 10.207, 21.619], [3.515, 1.452, 22.116], [0.87, 5.401, 19.265], [0.85, 6.701, 23.211], [7.397, 1.454, 23.576], [9.882, 6.703, 21.817], [9.881, 3.203, 21.819], [7.273, 3.065, 19.469], [2.144, 4.952, 23.587], [0.85, 3.201, 23.212], [3.43, 6.619, 17.899], [4.69, 2.845, 15.546], [0.25, 2.994, 18.357], [7.397, 4.954, 23.574], [6.104, 3.201, 23.206], [8.505, 8.436, 19.878], [8.767, 4.952, 22.104], [9.807, 4.832, 18.227], [6.887, 3.107, 16.253], [7.871, 10.125, 15.896], [-0.296, 1.452, 23.632], [8.461, 6.369, 17.745], [8.602, 3.219, 15.137], [4.957, 1.451, 23.637], [3.364, 3.668, 17.533], [8.433, 1.465, 19.962], [0.85, 10.201, 23.212], [-0.297, 4.953, 23.633], [2.103, 6.705, 21.63], [3.099, 5.045, 15.296], [7.47, 6.674, 19.468], [5.938, 2.276, 17.987], [4.871, 0.921, 16.719], [9.88, 10.202, 21.82], [3.14, 1.442, 19.971], [3.462, 5.037, 19.924], [4.628, 10.202, 21.824], [6.104, 6.701, 23.205], [2.144, 1.455, 23.588], [4.957, 8.451, 23.637], [0.822, 8.786, 16.589], [8.767, 1.452, 22.104], [6.509, 1.217, 15.4], [2.102, 3.206, 21.628], [7.354, 6.706, 21.619], [4.767, 5.166, 18.176], [0.342, 7.654, 15.095], [2.145, 8.454, 23.586], [3.516, 8.452, 22.114], [8.623, 4.878, 19.967], [4.424, 8.35, 17.303], [4.957, 4.952, 23.637], [7.396, 8.453, 23.573], [7.854, 8.337, 15.018], [2.35, 10.188, 19.488], [9.113, 10.248, 18.982], [-0.297, 8.451, 23.634], [4.628, 3.202, 21.824], [5.213, 7.372, 15.795], [6.104, 10.201, 23.206], [8.768, 8.452, 22.103], [1.134, 0.275, 16.166], [8.498, 0.949, 17.356], [3.386, 8.486, 20.012], [4.628, 6.701, 21.822], [3.515, 4.951, 22.115], [2.102, 10.208, 21.63], [8.211, 3.524, 17.759], [2.989, 5.984, 12.214], [0.484, 0.224, 19.058], [10.036, 6.445, 12.175], [9.343, 9.182, 17.193], [10.007, 9.251, 12.662], [4.81, 6.538, 10.336], [10.405, 8.152, 10.712], [7.854, 5.852, 9.247], [5.997, 9.753, 16.925], [3.477, 6.956, 14.512], [3.625, 10.288, 17.86], [5.041, 1.905, 13.316], [8.453, 5.836, 14.762], [7.119, 6.742, 16.106], [2.076, 3.303, 19.404], [-0.321, 2.105, 16.523], [5.895, 7.143, 18.342], [0.077, 4.503, 13.781], [9.386, 7.579, 13.839], [1.3, 8.264, 18.487]]}, "run_times": ["melt and quench of 2 cells with the learned potential PET-MAD, 64 runs (164 atoms): 2,066 to 5,312 s each on 4 vCPUs (AMD EPYC, Intel Xeon).", "r²SCAN relaxation, 128 runs (164 atoms): 88 to 698 s each on 16 vCPUs (AMD EPYC, Intel Xeon).", "HSE06 single point, 4 runs (164 atoms): 453 to 908 s each on 16 vCPUs (AMD EPYC, Intel Xeon)."]}